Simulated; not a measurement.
{"formula": "Zr2Ni2Si", "space_group": "C2/c", "property": "relaxed structure and formation energy", "method": {"name": "r²SCAN", "program": "dft", "known_error": "On alloys and other crystals with few anions or none in our tests, it missed measured formation enthalpies by 0.05 eV per atom and volumes by 1.5% on average. Its competing phases and elements may have used any of our builds. Put on one zero, their energies agreed within 0.13 meV per atom in nine of ten, but about one magnetic run in fifty ended in another state."}, "notes": ["A learned potential took the relaxation's first steps, and DFT finished it. No distortion of lower symmetry was looked for, except any that an order of spins or orbitals brings, so the crystal may be unstable against one.", "The hull is built from a list of measured and predicted phases of these elements, in the same method. Most of those were relaxed by a learned potential and then loosely by DFT, which in a few left the potential's cell as it was.", "In our tests the cohesive energies of 22 transition metals missed by 0.4 eV per atom on average, and a compound carries its elements' errors in proportion.", "The states at the Fermi level are averaged over about 0.1 eV.", "The formation energy is relative to ω-Zr (lower in r²SCAN than its usual form), ferromagnetic fcc Ni and diamond Si."], "structure": {"cell": {"a": 8.777, "b": 5.121, "c": 7.03, "beta": 103.04}, "sites": [["Zr", "8f", 0.1487, 0.1272, 0.1465], ["Ni", "8f", 0.1313, 0.3754, 0.5004], ["Si", "4e", 0, 0.6611, 0.25]], "relaxed_in": "r²SCAN", "before_relaxation": {"source": "a calculated one from the Alexandria database", "space_group": "C2/c", "cell": {"a": 8.851, "b": 5.207, "c": 7.001, "beta": 103.58}, "sites": [["Zr", "8f", 0.1498, 0.1267, 0.1469], ["Ni", "8f", 0.1304, 0.3768, 0.4978], ["Si", "4e", 0, 0.6743, 0.25]]}}, "values": {"formation_energy_eV_per_atom": -0.677, "energy_above_hull_meV_per_atom": 67, "cohesive_energy_eV_per_atom": 5.75, "band_gap_eV": 0.0, "states_at_fermi_level_per_eV_per_atom": 0.84, "unenhanced_sommerfeld_coefficient_mJ_per_K2_per_mol_of_atoms": 1.98, "density_g_per_cm3": 7.08, "volume_Å3_per_atom": 15.39, "magnetic_order": "none", "dimensions_of_bonding": 3, "is_polar": false, "nearest_neighbours_Å": {"Ni–Si": 2.31, "Zr–Ni": 2.71}, "neighbours": {"Zr": "6 Ni at 2.71 to 2.83 Å, 4 Si at 2.89 to 3.18 Å and 5 Zr (1 at 3.21, 2 at 3.26 and 2 at 3.27 Å)", "Ni": "2 Si at 2.31 and 2.38 Å, 2 Ni at 2.45 and 2.63 Å and 6 Zr at 2.71 to 2.83 Å", "Si": "4 Ni (2 at 2.31 and 2 at 2.38 Å) and 6 Zr (2 at 2.89, 2 at 3.00 and 2 at 3.01 Å)"}, "shortest_distances_of_other_pairs_Å": {"Si–Si": 3.88}, "lowest_mixture_of_other_formulas": [{"formula": "ZrNiSi", "space_group": "Pnma", "share_of_atoms": 0.6, "formation_energy_eV_per_atom": -0.936, "structure_is_from": "the Materials Project"}, {"formula": "ZrNi", "space_group": "Cmcm", "share_of_atoms": 0.4, "formation_energy_eV_per_atom": -0.456, "structure_is_from": "the Materials Project"}], "energy_above_that_mixture_meV_per_atom": 67}, "notes_on_the_results": {"notes": ["Another structure of this formula, one built by analogy in space group P4_2/mnm, lies 102 meV per atom above the crystal.", "No lower state came from starting with parallel or opposed spins."]}, "run_times": {"relaxation_and_ground_state": ["The learned potential PET-OMat, first guess at the structure, which DFT may not use (10 atoms): 9 s on 4 vCPUs (AMD EPYC).", "r²SCAN single point, 2 runs (10 atoms): 8 s (200 k-points, light settings) and 20 s (75 k-points, spin-polarised) on 4 vCPUs (AMD EPYC).", "r²SCAN single point, 16 runs: from 7 s (10 atoms, 200 k-points, spin-polarised, light settings) to 17 s (10 atoms, 588 k-points) on 16 vCPUs, summing to 3.1 min.", "r²SCAN relaxation (10 atoms, 240 k-points, 6 steps): 12 s on 16 vCPUs (AMD EPYC).", "r²SCAN single point with band energies (10 atoms, 300 k-points, bands at 399 k-points): 12 s on 16 vCPUs (AMD EPYC).", "Together these used 59 vCPU-minutes."]}}